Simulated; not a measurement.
{"formula": "Rb2MoI5Br", "space_group": "Fmm2", "property": "refractive index and optical absorption", "method": {"name": "r²SCAN+U+rVV10 by independent particles, moved to HSE06's gap, without excitons, local fields, phonons or spin–orbit coupling", "program": "dft", "known_error": "In our test on PbTe, whose gap spin–orbit coupling nearly closes, this method falsely made it a solar cell of 28% efficiency."}, "notes": ["In a magnet one shift for all transitions is crude, and those within an ion's own shell, which colour many such crystals, are missing. If p, d or f levels of I form a band edge, spin–orbit coupling mixes them, which can brighten a weak or forbidden transition, though not one that parity forbids, and can shrink the spread between polarisations.", "Spin–orbit coupling, which is left out, may change the gap and this spectrum.", "The onsets share the error of HSE06's gap. In our one test on a magnet of a 4d or 5d metal HSE06's gap was about 2 eV wider than the measured one, and in 44 magnetic insulators of 3d metals it missed by 0.7 eV on average.", "The remaining notes are on the crystal's structure and ground state.", "r²SCAN+U+rVV10 can choose the wrong magnetic order, or give one to a crystal that really has none."], "caution": "Some of these results are doubtful; see the notes after them.", "structure": {"cell": {"a": 10.854, "b": 12.203, "c": 10.506}, "sites": [["Rb", "8b", 0.25, 0.25, 0], ["Mo", "4a", 0, 0, 0.244], ["I", "4a", 0, 0, 0.5138], ["I", "8c", 0, 0.2321, 0.2485], ["I", "8d", 0.2429, 0, 0.7563], ["Br", "4a", 0, 0, 0.0011]], "relaxed_in": "r²SCAN+U+rVV10 (U = 2.7 eV on Mo)", "starting_structure": "a calculated one from the Alexandria database"}, "values": {"refractive_index_at_long_wavelengths": 4.81, "electronic_permittivity": 23.1, "refractive_index_at_589_nm": 2.04, "refractive_index_at_589_nm_by_polarisation": {"along a": 1.96, "along b": 2.27, "along c": 1.89}, "birefringence_at_long_wavelengths": 4.412, "birefringence_at_589_nm": 0.376, "abbe_number": null, "onset_of_direct_absorption_at_1_per_μm_eV": 0.17, "onset_above_band_gap_eV": 0.0, "onset_of_direct_absorption_at_10_per_μm_eV": 0.44, "direct_absorption_at_589_nm_per_μm": 2.3, "efficiency_of_an_ideal_solar_cell_0.5_μm_thick_by_direct_absorption_percent": 0.9}, "ground_state": {"method": "r²SCAN+U+rVV10", "program": "dft", "energy_above_hull_meV_per_atom": 56, "magnetic_order": "antiferromagnetic", "kind_of_order_is_decided_in_this_method": false}, "notes_on_the_results": {"notes": ["Spin–orbit coupling takes much of r²SCAN+U+rVV10's gap, so this spectrum, which lacks it, may be far from the real one.", "Every transition is moved down by 0.01 eV, which makes the least direct gap 0.17 eV, as in HSE06. That is also its band gap.", "The transition across r²SCAN+U+rVV10's least direct gap is weak: its Kane energy 2|p|²/m is 0.48 eV, as a mean over polarisations (1.2 along a, 0.00 along b and 0.23 along c). No transition at that point up to 3.0 eV higher has a mean Kane energy of 1 eV.", "Some polarisation reaches 1 per μm at 0.17 eV, and at 2.69 eV all of them do, a spread of 2.52 eV. By axis, it is first reached at 0.17 eV along a, 2.69 eV along b and 0.17 eV along c. In between, the strongest absorption falls back to 1.3 per μm, at 2.60 eV.", "Up to 7 eV, the mean ε₂, smoothed by 0.1 eV, has peaks of 18 at 0.3 eV and 3.6 at 4.3 eV.", "Light of 589 nm lies above the direct gap, so the index there is the real part of a complex one, which we haven't tested and which can change fast with the wavelength. The mean index rises by 0.2467 from 656 to 486 nm, for an Abbe number of 4.2, which doesn't count, since the crystal absorbs at or near those wavelengths.", "Sunlight (AM1.5G) offers 69.0 mA/cm² above the band gap of 0.17 eV, of which a film 500 nm thick on a mirror, with no reflection at its front, absorbs 65.1. With only the radiative loss of a perfect absorber with that gap, a film's efficiency would be 0.9%.", "Where absorption is strong near so narrow a direct gap, a small error in that gap changes the index greatly, even at long wavelengths. So the index, the permittivity and any birefringence may be far off.", "The remaining notes are on the crystal's structure and ground state.", "The crystal's relaxation began in space group I4mm with 9 atoms in the primitive cell, and didn't keep that symmetry.", "The magnetic order is undecided, since the lowest states are too close to rank with confidence.", "Against the structure on which the magnetic orders were first compared, the lowest one's relaxation strains the crystal by up to 6.7% and shifts atoms by up to 0.18 Å.", "The gap in r²SCAN+U+rVV10 may be too narrow, but a U on Mo or W can also open a gap in a crystal that is really a metal."]}, "run_times": {"this_property": ["HSE06 single point with band energies, 5 runs (18 atoms, 16 k-points, spin-polarised): from 82 s (bands at 4 k-points) to 2.8 min (bands at 8 k-points) on 32 vCPUs (Intel Xeon), summing to 12 min.", "PBEsol+U single point, 6 runs (18 atoms, 4 k-points, spin-polarised): 9 to 21 s each on 4 vCPUs (Intel Xeon), summing to 80 s.", "PBEsol+U search for the lowest filling of the orbitals (18 atoms, 4 k-points, spin-polarised, light settings): 9 s on 4 vCPUs (Intel Xeon).", "r²SCAN+U+rVV10 single point with independent-particle optics (18 atoms, 144 k-points, 72-point k-mesh for the optics, 251 bands, k·p interpolation between the k-points, spin-polarised): 5.1 min on 16 vCPUs (Intel Xeon).", "r²SCAN+U+rVV10 single point with independent-particle optics (18 atoms, 144 k-points, 1 k-point for the optics, 35 empty bands, spin-polarised): 3.2 min on 16 vCPUs (Intel Xeon).", "Together these used 8.5 vCPU-hours."]}}